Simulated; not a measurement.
{"formula": "MoCrB3", "space_group": "Cmcm", "property": "magnetocrystalline anisotropy and orbital moments", "method": {"name": "r²SCAN with spin–orbit coupling, in the projected form, by second variation, summed by tetrahedra", "program": "dft", "known_error": "On 20 ferromagnetic metals in our tests, given their measured structures and orders, it had the measured easy direction for 16 and the anisotropy constant within a factor of two for 10, but another order can reverse its sign. r²SCAN has no unique form for spins that can tilt. On 60 random magnets with small cells, in the DFT code but with smearing, older PAW data and coarser k-meshes, the spin–orbit part in its multicollinear form, which we trust less, differed from the projected form's by a median of 21%, and had the other sign for 6. In the projected form, second variation came within 10% of self-consistent runs for 56 of the 58 of those that had both."}, "notes": ["In the calculated order, spins are opposed in half of the Cr–Cr pairs at 2.78 Å and in all at 3.00 Å. The real crystal's pattern can be another.", "The anisotropy is for 0 K, and includes the dipolar energy. We haven't tested the orbital moments against measurements.", "The remaining notes are on the crystal's structure and ground state.", "r²SCAN puts the magnetic metals Cr, Fe and Co too low in energy beside many of their compounds, so one that has been made can seem unstable, most of all where that element is among its competing phases.", "A non-collinear magnetic order, of which none was calculated, may be lower.", "r²SCAN can give a metal moments that are too large, or that the real one lacks, and can choose the wrong order."], "caution": "Some of these results are doubtful; see the notes after them.", "values": {"anisotropy_constant_MJ_per_m3": 0.15, "anisotropy_energy_meV_per_magnetic_atom": 0.04, "easy_axis": "a", "hard_axis": "[0 −0.26 1]", "direction_is_clear_of_the_k_point_error": true, "orbital_moments_μB": {"spins along a": {"Cr": 0.003}, "spins along [0 0.10 1]": {"Cr": 0.002}}}, "structure": {"cell": {"a": 3.159, "b": 18.318, "c": 3}, "sites": [["Mo", "4c", 0, 0.0742, 0.25], ["Cr", "4c", 0, 0.7971, 0.25], ["B", "4c", 0, 0.3759, 0.25], ["B", "4c", 0, 0.4756, 0.25], ["B", "4c", 0, 0.6773, 0.25]], "relaxed_in": "r²SCAN", "starting_structure": "a calculated one from the Alexandria database"}, "ground_state": {"method": "r²SCAN", "program": "dft", "energy_above_hull_meV_per_atom": 63, "magnetic_order": "antiferromagnetic"}, "notes_on_the_results": {"notes": ["Spin–orbit coupling is added to the collinear state by second variation. In r²SCAN the spin moments within atomic spheres are Cr ±1.47 μB.", "The easiest direction is a. Spins along [0 0.10 1] cost 0.0398 meV per magnetic atom more, and along [0 −0.26 1], the hardest, 0.0809. The barrier between the first two is K = 0.147 MJ/m³, to within about 0.010 from the k-points and how they are summed. The order has less symmetry than the crystal, and these directions are for one of its domains.", "In meV per magnetic atom, the energy along [0 0.10 1] less that along a is made of +0.0026 from spin–orbit coupling in second variation with smearing, +0.0051 from removing the smearing and +0.0322 from the dipolar fields between the atoms (without a sample's shape). Half the change in each element's spin–orbit energy is Mo +0.0634, Cr −0.0600, B −0.0001. That splits what two elements cause together equally between them, and would add up to the first part if second order were exact. The shares leave out what removing the smearing adds, so they are at best a rough guide to which element causes the anisotropy.", "Orbital moments are means over a site's atoms, projected on orthogonalised (Löwdin) atomic orbitals, in second variation, and positive where parallel to the atom's spin.", "The elements' parts nearly cancel, so second variation may be far off a self-consistent result.", "The dipolar part is summed over the spin density of the run without spin–orbit coupling. It leaves out each atom's field on itself, taking an atom to be all the points that lie nearest to it. With touching spheres as the atoms, it would be +0.0298 meV per magnetic atom, in place of +0.0322.", "In its projected form, r²SCAN sees the spin density only along the direction that is being tested, so a tilt of the spins away from that direction has no exchange field.", "The finest k-mesh has 2,304 points. The directions' energies are summed on it by tetrahedra, which have no smearing but converge more slowly with the k-mesh. The density, the spin and orbital moments and the elements' shares have a Gaussian smearing of 0.1 eV. The PAW data and the cutoff, of 528 eV, are the defaults of the DFT code."]}, "run_times": {"this_property": ["r²SCAN single point (20 atoms, 288 k-points, spin-polarised): 38 s on 8 vCPUs (Intel Xeon).", "NumPy and SciPy, dipolar sum over the spin density: 10 s on 8 vCPUs (Intel Xeon).", "r²SCAN single point with force-theorem magnetic anisotropy, continued from the converged state (20 atoms, 288 k-points, 2,304-point k-mesh for the non-self-consistent bands, spin-polarised): 14 min on 8 vCPUs (Intel Xeon).", "Together these used 1.9 vCPU-hours."]}}